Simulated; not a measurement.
{"formula": "TiCrNi6", "space_group": "P-6m2", "property": "electric field gradients and quadrupole couplings", "method": {"name": "r²SCAN", "program": "our DFT code", "known_error": "In our tests on 74 crystals, none a known magnet or with a U, 83 quadrupole couplings lay typically 10% from the measured ones, but small ones can be far off, and in four salts with nearly degenerate d orbitals Fe's Mössbauer splittings were mostly 1.6 to 3 times too large."}, "notes": ["The gradients are for atoms at rest. Vzz is the tensor's principal value of largest size. A coupling is the size of eQVzz/h, for the isotope's tabulated quadrupole moment Q (Stone, IAEA, INDC(NDS)-0833, 2021). A site's number counts its element's sites in the structure's order.", "The gradients are those of the magnetic state, whose order, uneven filling of the orbitals or slight distortion can give a site a gradient or an asymmetry that the structure's symmetry forbids. Where it makes a site's atoms differ, the largest is given. An NQR line leaves out the hyperfine field of that order, which would split it.", "The remaining notes are on the crystal's structure and ground state.", "r²SCAN puts the magnetic metals Cr, Fe and Co too low in energy beside many of their compounds, so one that has been made can seem unstable, most of all where that element is among its competing phases.", "r²SCAN can give a metal moments that are too large, or that the real one lacks, and can choose the wrong order."], "caution": "Some of these results are doubtful; see the notes after them.", "values": {"sites": {"Ti": {"Vzz_1e21_V_per_m2": -0.96, "asymmetry": 0.0, "Vzz_axis": "along c", "isotope": "49Ti", "quadrupole_coupling_size_MHz": 5.73, "highest_NQR_line_MHz": 1.23}, "Cr": {"Vzz_1e21_V_per_m2": -0.38, "asymmetry": 0.0, "isotope": "53Cr", "quadrupole_coupling_size_MHz": 1.38, "highest_NQR_line_MHz": 0.691}, "Ni1": {"Vzz_1e21_V_per_m2": 2.77, "asymmetry": 0.12, "isotope": "61Ni", "quadrupole_coupling_size_MHz": 10.8, "highest_NQR_line_MHz": 5.43}, "Ni2": {"Vzz_1e21_V_per_m2": 1.31, "asymmetry": 0.51, "isotope": "61Ni", "quadrupole_coupling_size_MHz": 5.15, "highest_NQR_line_MHz": 2.68}}}, "structure": {"cell": {"a": 5.024, "c": 4.091}, "sites": [["Ti", "1a", 0, 0, 0], ["Cr", "1d", "1/3", "2/3", 0.5], ["Ni", "3j", 0.5008, 0.4992, 0], ["Ni", "3k", 0.8287, 0.1713, 0.5]], "relaxed_in": "r²SCAN", "starting_structure": "a calculated one, made by putting other elements into a structure from the Materials Project or the Crystallography Open Database and relaxing it with the learned potential PET-OMat"}, "ground_state": {"method": "r²SCAN", "program": "our DFT code", "energy_above_hull_meV_per_atom": 34, "magnetic_order": "antiferromagnetic"}, "notes_on_the_results": {"notes": ["The gradient at Ni1 and Ni2 is less sure than the known error says. In our repeats of gradients over 0.3 × 10²¹ V/m² that passed our other checks, our DFT code's and VASP's sizes differed by over a quarter at 17 of 48 sites of Ni and 12 of 44 of Ir, against 4% of all others.", "At Cr, Ni1 and Ni2, a coarser mesh of k-points may change the gradient by up to a quarter, or by 0.04 × 10²¹ V/m² where it is small."]}, "run_times": {"this_property": ["Our DFT code, r²SCAN single point with electric field gradients, 2 runs (16 atoms, spin-polarised): 36 s (600 k-points) and 78 s (1,352 k-points) on 16 vCPUs (AMD EPYC)."]}}